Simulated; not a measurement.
{"formula": "ScF3", "space_group": "Pm-3m", "property": "dielectric response", "method": {"name": "r²SCAN perturbation theory, at 0 K", "program": "dft", "known_error": "In our tests against measurements, in r²SCAN, electronic permittivities under 5, in transition metals' compounds, were typically 10% off (4 crystals), and static ones under 20 were 4% off (85, mostly measured at room temperature)."}, "notes": ["The indices and the reflectance, at normal incidence, hold well below the gap and above the vibrations, and the polarisability is by Clausius and Mossotti's relation.", "Tensors have x along a and y in the plane of a and b, and a Born tensor is that of the atom at its site's listed position, with a row for each direction of the field.", "The listed frequencies are harmonic, at Γ and transverse, with each degenerate set given once. Stability away from Γ wasn't calculated.", "The remaining notes are on the crystal's structure and ground state.", "The gap of a halide in r²SCAN is typically 25 to 35% too narrow, by our tests."], "structure": {"cell": {"a": 4.03}, "sites": [["Sc", "1a", 0, 0, 0], ["F", "3d", 0.5, 0, 0]], "relaxed_in": "r²SCAN", "starting_structure": "a calculated one from the Materials Project"}, "values": {"static_permittivity": 7.41, "electronic_permittivity": 2.12, "ionic_permittivity": 5.29, "refractive_index": 1.46, "principal_refractive_indices": [1.456, 1.456, 1.456], "birefringence": 0.0, "reflectance_below_the_gap": 0.035, "electronic_polarisability_Å3_per_formula_unit": 4.25, "static_permittivity_tensor": [[7.41, 0, 0], [0, 7.41, 0], [0, 0, 7.41]], "electronic_permittivity_tensor": [[2.12, 0, 0], [0, 2.12, 0], [0, 0, 2.12]], "born_charges_e": [{"site": "Sc", "mean": 3.9}, {"site": "F", "mean": -1.3, "tensor": [[-2.58, 0, 0], [0, -0.66, 0], [0, 0, -0.66]]}], "infrared_active_frequencies_cm-1": [198, 467], "permittivity_that_each_adds": [3.36, 1.92], "other_optical_frequencies_cm-1": [134], "highest_polar_longitudinal_frequency_cm-1": 672}, "measured": ["The measured highest infrared-active phonon that isn't an LO mode is 520 cm⁻¹, by infrared absorption (Piskunov et al., Physical Review B, 2016).", "The measured refractive index is 1.4, for light of 589 nm, by refractometry, on a single crystal (Karimov et al., Crystals, 2019).", "A measured frequency includes anharmonicity, which a harmonic one leaves out, and a mode that the measurement doesn't see can lie higher.", "An index that is measured with visible or near-infrared light lies above its long-wavelength limit, and the more so the nearer the light is to the gap.", "Measured: refractive index 1.401 (at 589 nm).", "Measured: refractive index 1.401 (at 589 nm, only one index listed)."], "ground_state": {"method": "r²SCAN", "program": "dft", "energy_above_hull_meV_per_atom": 0, "magnetic_order": "none"}, "notes_on_the_results": {"notes": ["Of the 5.29 that the ions add to the mean permittivity, 3.36 comes from the vibration at 198 cm⁻¹ (kinetic energy 63% F and 37% Sc) and 1.92 from that at 467 cm⁻¹ (81% F and 19% Sc). The polar vibrations' mean frequency, weighted by what each adds and taken over inverse squares, is 237 cm⁻¹.", "The lowest optical vibration's kinetic energy is 100% F, and the highest one's 81% F and 19% Sc.", "The structure's symmetry forbids piezoelectricity.", "The remaining notes are on the crystal's structure and ground state.", "The crystal's relaxation began in space group R32 with 4 atoms in the primitive cell, and ended within 0.03 Å of the higher symmetry of space group Pm-3m."]}, "run_times": {"this_property": ["r²SCAN DFPT Γ-point phonons, permittivity and Born charges with their ground state (4 atoms, 128 k-points, further k-points of its own for the field's response): 9 s on 4 vCPUs (AMD EPYC)."]}}